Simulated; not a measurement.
{"formula": "MgO", "space_group": "Fm-3m", "property": "point defect", "of": {"defect": "Cl on O's site"}, "method": {"name": "HSE06 supercell at one k-point, with the atoms relaxed from where r²SCAN left them after a search in PBEsol, and corrected for its size, with r²SCAN's changes of energy in a larger supercell of 160 atoms", "program": "VASP 6.6.1, with our DFT code for the band gap and the permittivities, and pydefect 0.10.1 for the correction", "known_error": "Twenty donors' levels were 0.13 eV from measured ones on average, but the eight deeper than 0.1 eV were 0.3 off and the worst 1.2; those tests had no larger supercell and no relaxation in the hybrid."}, "notes": ["Charges from +1 to −1 were calculated, in a supercell of 78 atoms whose images lie 9.9 Å apart. There, at one mean-value k-point, away from Γ, VASP relaxed seven defect structures with PBEsol, and then, with r²SCAN, the best at each charge that the defect held. A relaxation stops, often at its first step in the second functional, once it is predicted to gain under 4 meV more in the first or 8 meV in the second, and that gain is counted. One that runs out of steps may have up to 50 meV left. The size correction (after Kumagai and Oba) uses a static permittivity of 9.8.", "A DX centre isn't ruled out, since the search has missed that deep state of charge −1 in other such donors. Only the nearest neighbours are listed, so longer bonds may be left out.", "The remaining notes are on the crystal's structure and ground state.", "The gap in r²SCAN is typically 20 to 30% too narrow, by our tests."], "caution": "Some of these results are doubtful; see the notes after them.", "structure": {"cell": {"a": 4.204}, "sites": [["Mg", "4a", 0, 0, 0], ["O", "4b", 0.5, 0.5, 0.5]], "relaxed_in": "r²SCAN", "starting_structure": "a measured one from the Crystallography Open Database"}, "values": {"host_band_gap_eV": 6.54, "stable_charges": [1, 0], "further_charges_may_be_stable": true, "transition_levels": [{"charges": "+1/0", "above_valence_band_eV": 6.49, "below_conduction_band_eV": 0.05, "kind": "shallow donor"}]}, "ground_state": {"method": "r²SCAN", "program": "our DFT code", "energy_above_hull_meV_per_atom": 0, "magnetic_order": "none"}, "notes_on_the_results": {"notes": ["VASP then relaxed the perfect cell and two of the defect's structures in HSE06, on the same lattice. The perfect cell's atoms hardly moved. The valence-band top is the perfect cell's highest level, moved by r²SCAN's step from its k-point to the true top, and the gap of 6.5 eV is HSE06's by our DFT code.", "With r²SCAN, VASP also relaxed the states that are stable or nearly so in a larger supercell, of 160 atoms whose images lie 12.6 Å apart, and corrected them likewise. That changed their energies by −0.02 eV at +1. HSE06 wasn't run in that cell, and its energies at those charges are given the same changes.", "As the Fermi level rises through the gap, the defect's charge goes from +1 to 0. (+1/0) is shallow: no deeper state of its electron was found, and a hydrogen-like model with a calculated band mass of 0.37 free-electron masses binds it by roughly 0.053 eV. No negative state was found to be stable in the gap.", "Counting from the valence-band top, the study from r²SCAN's energies, in the same gap, has (+1/0) shallow, about 0.053 eV from the conduction-band bottom by a hydrogen-like model.", "At a charge of +1, it has 6 Mg at 2.32 Å, where O had 6 Mg at 2.10 Å.", "In HSE06 some of the charge is in a band at a charge of 0, so that state is left out.", "The defect's own relaxation in HSE06 gained 0.00 eV at +1.", "These further numbers aren't settled. A state at a charge of 0 isn't counted, since some of the charge is in a band. If it is counted, then by HSE06's own states, at +1 and 0, (+1/0) lies 0.37 eV inside the conduction band. The energy of so spread an electron depends on the cell. At its one k-point, the perfect crystal's lowest empty level lies 0.70 eV above the conduction-band bottom, and the electron gains up to 0.18 eV by exchange with itself.", "A shallow level's depth isn't the hybrid's own, since the model takes its mass and permittivity from the study in r²SCAN. HSE06 often makes so wide a gap too narrow, by a few tenths of an eV or, in the widest, by over 2 eV, so levels may lie further from one edge or both than is given, and one just inside the true gap may be missed.", "The remaining notes are on the crystal's structure and ground state.", "Learned potentials relaxed some other structures of this formula and put them higher, and DFT didn't calculate them, so one may still be lower."]}, "run_times": {"this_property": ["Our DFT code, r²SCAN single point (2 atoms, 8×8×8 k-mesh): 4 s on 4 vCPUs (Intel Xeon).", "Our DFT code, HSE06 single point (2 atoms, 7×7×7 k-mesh): 2 s on 16 vCPUs (Intel Xeon).", "Our DFT code, r²SCAN single point with band energies (2 atoms, 10×10×10 k-mesh, bands at 4 k-points): 6 s on 4 vCPUs (Intel Xeon).", "Our DFT code, r²SCAN DFPT Γ-point phonons, permittivity and Born charges with their ground state (2 atoms, 8×8×8 k-mesh, 8×8×8 k-mesh for the density and further k-points of its own for the field's response): 7 s on 4 vCPUs (Intel Xeon).", "pydefect, finite-size charge corrections, 8 runs: 2 to 3 s each on 4 vCPUs (AMD EPYC), summing to 20 s.", "Its runs, timed or not, include those on the perfect crystal, and the semilocal search for the defect's structures."]}}